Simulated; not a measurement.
{"formula": "Co2P5O15", "space_group": "P2/c", "property": "electric field gradients and quadrupole couplings", "method": {"name": "r²SCAN+U (U = 2.3 eV on Co)", "program": "dft", "known_error": "In our tests on 74 crystals, none a known magnet or with a U, 83 quadrupole couplings lay typically 10% from the measured ones, but small ones can be far off, and in four salts with nearly degenerate d orbitals Fe's Mössbauer splittings were mostly 1.6 to 3 times too large."}, "notes": ["The gradients are for atoms at rest. Vzz is the tensor's principal value of largest size. A coupling is the size of eQVzz/h, for the isotope's tabulated quadrupole moment Q (Stone, IAEA, INDC(NDS)-0833, 2021). A site's number counts its element's sites in the structure's order.", "The gradients are those of the magnetic state, whose order, uneven filling of the orbitals or slight distortion can give a site a gradient or an asymmetry that the structure's symmetry forbids. Where it makes a site's atoms differ, the largest is given. An NQR line leaves out the hyperfine field of that order, which would split it.", "The remaining notes are on the crystal's structure and ground state.", "r²SCAN+U can choose the wrong magnetic order, or give one to a crystal that really has none."], "caution": "The crystal's structure or ground state is in some doubt; see the notes after the results.", "structure": {"cell": {"a": 5.236, "b": 7.953, "c": 13.302, "beta": 106.39}, "sites": [["Co", "4g", 0.0764, 0.21, 0.4727], ["P", "2e", 0, 0.4267, 0.25], ["P", "4g", 0.3554, 0.3242, 0.8916], ["P", "4g", 0.5097, 0.018, 0.3593], ["O", "2f", 0.5, 0.099, 0.25], ["O", "4g", 0.0669, 0.3351, 0.1633], ["O", "4g", 0.1607, 0.3022, 0.9531], ["O", "4g", 0.2001, 0.0099, 0.5838], ["O", "4g", 0.2468, 0.4489, 0.7965], ["O", "4g", 0.3556, 0.125, 0.4115], ["O", "4g", 0.3586, 0.1546, 0.8253], ["O", "4g", 0.3636, 0.3679, 0.5531]], "relaxed_in": "r²SCAN+U (U = 2.3 eV on Co)", "starting_structure": "a calculated one from the Materials Project"}, "values": {"sites": {"Co": {"Vzz_1e21_V_per_m2": 11.0, "asymmetry": 0.69, "Vzz_axis": "at 37° to its shortest bond (to O)", "isotope": "59Co", "quadrupole_coupling_size_MHz": 112, "highest_NQR_line_MHz": 22.7}, "P1": {"Vzz_1e21_V_per_m2": -7.77, "asymmetry": 0.63}, "P2": {"Vzz_1e21_V_per_m2": -7.08, "asymmetry": 0.57}, "P3": {"Vzz_1e21_V_per_m2": -6.15, "asymmetry": 0.68}, "O1": {"Vzz_1e21_V_per_m2": 13.7, "asymmetry": 0.45, "isotope": "17O", "quadrupole_coupling_size_MHz": 8.47, "highest_NQR_line_MHz": 2.45}, "O2": {"Vzz_1e21_V_per_m2": 10.3, "asymmetry": 0.04, "isotope": "17O", "quadrupole_coupling_size_MHz": 6.38, "highest_NQR_line_MHz": 1.91}, "O3": {"Vzz_1e21_V_per_m2": 10.3, "asymmetry": 0.12, "isotope": "17O", "quadrupole_coupling_size_MHz": 6.36, "highest_NQR_line_MHz": 1.9}, "O4": {"Vzz_1e21_V_per_m2": 8.16, "asymmetry": 0.78, "isotope": "17O", "quadrupole_coupling_size_MHz": 5.05, "highest_NQR_line_MHz": 1.38}, "O5": {"Vzz_1e21_V_per_m2": 14.5, "asymmetry": 0.21, "isotope": "17O", "quadrupole_coupling_size_MHz": 8.96, "highest_NQR_line_MHz": 2.67}, "O6": {"Vzz_1e21_V_per_m2": 9.71, "asymmetry": 0.05, "isotope": "17O", "quadrupole_coupling_size_MHz": 6.01, "highest_NQR_line_MHz": 1.8}, "O7": {"Vzz_1e21_V_per_m2": 13.3, "asymmetry": 0.56, "isotope": "17O", "quadrupole_coupling_size_MHz": 8.22, "highest_NQR_line_MHz": 2.34}, "O8": {"Vzz_1e21_V_per_m2": 9.11, "asymmetry": 0.27, "isotope": "17O", "quadrupole_coupling_size_MHz": 5.64, "highest_NQR_line_MHz": 1.67}}}, "ground_state": {"method": "r²SCAN+U", "program": "dft", "energy_above_hull_meV_per_atom": 29, "magnetic_order": "antiferromagnetic", "kind_of_order_is_decided_in_this_method": false}, "notes_on_the_results": {"notes": ["By Löwdin's projections, Co's d orbitals hold 6.96 electrons, and dxy + dx²−y² − (dxz + dyz)/2 − dz² is +0.41, with z along the axis of Vzz. These counts move charge from anions to cations, so they compare only between sites with like neighbours, and to about 0.03 electron. A positive imbalance makes Vzz more positive, but uneven p orbitals, which aren't counted, often outweigh it.", "At P1, P2, P3, O1, O2, O3, O4, O5, O6, O7 and O8, a coarser mesh of k-points may change the gradient by up to a quarter, or by 0.04 × 10²¹ V/m² where it is small.", "The remaining notes are on the crystal's structure and ground state.", "The magnetic order is undecided, since the lowest states are too close to rank with confidence.", "The electrons with a U may settle in several states, and this is the lowest that a search found in this cell.", "The ground state's Fermi level lies about 0.2 eV above a gap of about 0.5 eV, with 2 electrons between them for every 44 atoms, and about 0.2 eV below a gap of about 2.3 eV, with 2 holes between them for every 44 atoms. A functional without exact exchange, or a high symmetry, can spread out a carrier that the real crystal traps.", "The crystal comes out as a metal with its U, which suits insulators: a U favours moments, and an order of charges or orbitals that would open a gap can be missed."]}, "run_times": {"this_property": ["r²SCAN+U single point with electric field gradients, 2 runs (44 atoms, spin-polarised): 3.0 min (112 k-points) and 6.4 min (200 k-points) on 16 vCPUs (AMD EPYC).", "r²SCAN+U single point (44 atoms, 168 k-points, spin-polarised): 5.9 min on 16 vCPUs (AMD EPYC).", "Together these used 4.1 vCPU-hours."]}}